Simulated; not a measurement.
{"formula": "Hf2CoNi6", "space_group": "C2/m", "property": "relaxed structure and formation energy", "method": {"name": "r²SCAN", "program": "dft", "known_error": "On magnetic metals in our tests, it missed measured formation enthalpies by 0.08 eV per atom and volumes by 2% on average. Its competing phases and elements may have used any of our builds. Put on one zero, their energies agreed within 0.13 meV per atom in nine of ten, but about one magnetic run in fifty ended in another state."}, "notes": ["A learned potential took the relaxation's first steps, and DFT finished it. No distortion of lower symmetry was looked for, except any that an order of spins or orbitals brings, so the crystal may be unstable against one.", "The values with spin–orbit coupling rest on a further run, with no atom moved and the spins started along c. All the others leave it out.", "The hull is built from a list of measured and predicted phases of these elements, in the same method. Most of those were relaxed by a learned potential and then loosely by DFT, which in a few left the potential's cell as it was.", "In our tests the cohesive energies of 22 transition metals missed by 0.4 eV per atom on average, and a compound carries its elements' errors in proportion.", "The states at the Fermi level are averaged over about 0.1 eV.", "A label such as Ni1 counts that element's sites, in the structure's order.", "The formation energy is relative to hcp Hf, ferromagnetic fcc Co (lower in r²SCAN than its usual form) and ferromagnetic fcc Ni.", "Our list of phases has no other structure of this formula, so none was compared.", "r²SCAN puts the magnetic metals Cr, Fe and Co too low in energy beside many of their compounds, so one that has been made can seem unstable, most of all where that element is among its competing phases. In our tests, the formation energies of CoSb, Co₂P, Zr₂Co, HfCo₂, FeGe, FeSi and Cr₃Si lay about 0.1 to 0.2 eV per atom above measured ones, but those of Pt's alloys with Cr or Fe (CrPt₃, FePt, FePt₃ and Fe₃Pt) lay about as far below.", "r²SCAN can give a metal moments that are too large, or that the real one lacks, and can choose the wrong order."], "values": {"formation_energy_eV_per_atom": -0.383, "energy_above_hull_meV_per_atom": 62, "cohesive_energy_eV_per_atom": 5.42, "band_gap_eV": 0.0, "states_at_fermi_level_per_eV_per_atom": 0.78, "unenhanced_sommerfeld_coefficient_mJ_per_K2_per_mol_of_atoms": 1.84, "density_g_per_cm3": 11.34, "volume_Å3_per_atom": 12.5, "magnetic_order": "ferromagnetic", "kind_of_order_is_decided_in_this_method": true, "net_moment_μB_per_formula_unit": 2.3, "formation_energy_with_spin_orbit_eV_per_atom": -0.386, "band_gap_with_spin_orbit_eV": 0.0, "states_at_fermi_level_with_spin_orbit_per_eV_per_atom": 0.79, "dimensions_of_bonding": 3, "is_polar": false, "nearest_neighbours_Å": {"Ni–Ni": 2.32, "Co–Ni": 2.33, "Hf–Ni": 2.69}, "neighbours": {"Hf": "12 Ni at 2.69 to 2.85 Å, 2 Co at 2.82 and 2.85 Å and 2 Hf at 3.23 and 3.27 Å", "Co": "8 Ni (4 at 2.33 and 4 at 2.46 Å) and 4 Hf (2 at 2.82 and 2 at 2.85 Å) [icosahedron]", "Ni1": "6 Ni (2 at 2.32 and 4 at 2.47 Å), 2 Co at 2.33 Å and 4 Hf (2 at 2.83 and 2 at 2.85 Å) [icosahedron]", "Ni2": "7 Ni at 2.41 to 2.69 Å, 1 Co at 2.46 Å and 4 Hf (1 at 2.69 and 3 at 2.74 Å)"}, "lowest_mixture_of_other_formulas": [{"formula": "HfNi3", "space_group": "P6_3/mmc", "share_of_atoms": 0.889, "formation_energy_eV_per_atom": -0.501}, {"formula": "Co", "share_of_atoms": 0.111}], "energy_above_that_mixture_meV_per_atom": 62}, "structure": {"cell": {"a": 4.642, "b": 8.071, "c": 6.234, "beta": 105.58}, "sites": [["Hf", "4i", 0.3975, 0, 0.7282], ["Co", "2a", 0, 0, 0], ["Ni", "4e", 0.25, 0.25, 0], ["Ni", "8j", 0.1226, 0.1653, 0.3448]], "relaxed_in": "r²SCAN", "before_relaxation": {"source": "a calculated one, made by putting other elements into a structure from the Materials Project or the Crystallography Open Database and relaxing it with the learned potential PET-OMat", "space_group": "C2/m", "cell": {"a": 4.645, "b": 8.157, "c": 6.246, "beta": 105.99}, "sites": [["Hf", "4i", 0.3948, 0, 0.7307], ["Co", "2a", 0, 0, 0], ["Ni", "4e", 0.25, 0.25, 0], ["Ni", "8j", 0.1265, 0.1639, 0.3447]]}}, "run_times": {"relaxation_and_ground_state": ["The learned potential PET-OMat, first guess at the structure, which DFT may not use (9 atoms): 9 s on 4 vCPUs (AMD EPYC).", "r²SCAN single point, 10 runs: from 11 s (9 atoms, 80 k-points, spin-polarised) to 2.0 min (18 atoms, 240 k-points, spin-polarised, light settings) on 4 vCPUs, summing to 7.3 min.", "r²SCAN single point, 4 runs (spin-polarised): from 27 s (18 atoms, 243 k-points, light settings) to 99 s (36 atoms, 160 k-points, light settings) on 16 vCPUs (AMD EPYC), summing to 3.1 min.", "r²SCAN single point, 2 runs (18 atoms, spin-polarised): 4 s (384 k-points) and 4 s (240 k-points, light settings) on one H100 GPU.", "r²SCAN relaxation (9 atoms, 384 k-points, spin-polarised, 5 steps): 23 s on 16 vCPUs (AMD EPYC).", "r²SCAN single point (9 atoms, 486 k-points, spin-polarised, light settings): 57 s on 16 vCPUs (Intel Xeon).", "r²SCAN single point with band energies (9 atoms, 768 k-points, bands at 509 k-points, spin-polarised): 99 s on 16 vCPUs (Intel Xeon).", "r²SCAN single point with density of states (9 atoms, 180 k-points, 1,440-point k-mesh for the density of states, spin-polarised): 29 s on 16 vCPUs (AMD EPYC).", "r²SCAN+SOC single point with density of states (9 atoms, 180 k-points, 1,440-point k-mesh for the density of states): 4.2 min on 16 vCPUs (AMD EPYC).", "Together these used 3.4 vCPU-hours and 8 s of an H100."]}}